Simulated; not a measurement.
{"formula": "Cs2Li2CaI6", "space_group": "C2/m", "property": "relaxed structure and formation energy", "method": {"name": "r²SCAN+rVV10", "program": "our DFT code"}, "notes": ["A learned potential took the relaxation's first steps, and DFT finished it. No distortion of lower symmetry was looked for, except any that an order of spins or orbitals brings, so the crystal may be unstable against one.", "The values with spin–orbit coupling rest on a further run, with no atom moved. All the others leave it out. In our tests on six compounds, our DFT code and VASP differed by 0.01 eV per atom on average in the coupling's effect on the formation energy.", "The hull is built from a list of measured and predicted phases of these elements, in the same method. Most of those were relaxed by a learned potential and then loosely by DFT, which in a few left the potential's cell as it was.", "A label such as I1 counts that element's sites, in the structure's order.", "The formation energy is relative to bcc Cs, bcc Li, fcc Ca and solid I₂.", "Our list of phases has no other structure of this formula, so none was compared.", "The gap of a halide in r²SCAN+rVV10 is typically 25 to 35% too narrow, by our tests."], "values": {"formation_energy_eV_per_atom": -1.605, "energy_above_hull_meV_per_atom": 65, "cohesive_energy_eV_per_atom": 3.04, "band_gap_eV": 4.34, "gap_is_direct": false, "least_direct_gap_eV": 4.36, "density_g_per_cm3": 3.75, "volume_Å3_per_atom": 43.54, "magnetic_order": "none", "formation_energy_with_spin_orbit_eV_per_atom": -1.589, "band_gap_with_spin_orbit_eV": 4.24, "least_direct_gap_with_spin_orbit_eV": 4.24, "dimensions_of_bonding": 3, "is_polar": false, "nearest_neighbours_Å": {"Li–I": 2.6, "Ca–I": 3.11, "Cs–I": 3.84}, "neighbours": {"Cs": "9 I at 3.84 to 4.52 Å and 1 Li at 4.32 Å [1 more I at 4.83 Å]", "Li": "3 I (1 at 2.60 and 2 at 2.62 Å) [LiI₃ trigonal plane]", "Ca": "6 I at 3.11 Å [CaI₆ octahedron, angles 85 to 95°]", "I1": "1 Li at 2.60 Å, 1 Ca at 3.11 Å and 3 Cs (1 at 3.85 and 2 at 4.41 Å)", "I2": "1 Li at 2.62 Å, 1 Ca at 3.11 Å and 3 Cs (1 at 3.84, 1 at 4.03 and 1 at 4.52 Å)"}, "shortest_distances_of_other_pairs_Å": {"Li–Li": 3.73}, "lowest_mixture_of_other_formulas": [{"formula": "CsCaI3", "space_group": "Pnma", "share_of_atoms": 0.455, "formation_energy_eV_per_atom": -1.859, "structure_is_from": "the Materials Project"}, {"formula": "Cs3Li2I5", "space_group": "C2/m", "share_of_atoms": 0.303, "formation_energy_eV_per_atom": -1.628, "structure_is_from": "the Materials Project"}, {"formula": "LiI", "space_group": "Fm-3m", "share_of_atoms": 0.242, "formation_energy_eV_per_atom": -1.365, "structure_is_from": "the Materials Project"}], "energy_above_that_mixture_meV_per_atom": 65}, "structure": {"cell": {"a": 14.81, "b": 8.505, "c": 8.679, "beta": 118.82}, "sites": [["Cs", "4i", 0.2239, 0, 0.695], ["Li", "4i", 0.4343, 0, 0.2545], ["Ca", "2a", 0, 0, 0], ["I", "4i", 0.2376, 0, 0.1498], ["I", "8j", 0.043, 0.2465, 0.292]], "relaxed_in": "r²SCAN+rVV10", "before_relaxation": {"source": "a calculated one from the Alexandria database", "space_group": "C2/m", "cell": {"a": 14.726, "b": 8.697, "c": 9.178, "beta": 116.95}, "sites": [["Cs", "4i", 0.2101, 0, 0.6777], ["Li", "4i", 0.4359, 0, 0.228], ["Ca", "2a", 0, 0, 0], ["I", "4i", 0.2359, 0, 0.1151], ["I", "8j", 0.0449, 0.2436, 0.2815]]}}, "notes_on_the_results": {"notes": ["Through its 3 I, Li shares corners with 3 Ca. Through its 6 I, Ca shares corners with 6 Li. That count leaves out Cs.", "No moments survive from a start with parallel spins.", "The band gap is indirect, from the zone-boundary point k = (1, 0, 0) to Γ. The least direct gap lies at Γ. Here k is in the reciprocal axes of the conventional cell."], "on_the_method": {"known_error": "On compounds with a large volume per atom in our tests, it missed measured formation enthalpies by 0.06 eV per atom and volumes by 1.7% on average. Its competing phases and elements may have used any of our builds. Put on one zero, their energies agreed within 0.13 meV per atom in nine of ten, but about one magnetic run in fifty ended in another state."}}, "run_times": {"relaxation_and_ground_state": ["The learned potential PET-MAD, first guess at the structure, which DFT may not use (11 atoms): 18 s on 4 vCPUs (Intel Xeon).", "Our DFT code, r²SCAN+rVV10 single point, 2 runs (11 atoms): 11 s (16 k-points) and 29 s (24 k-points, spin-polarised) on 4 vCPUs (Intel Xeon).", "Our DFT code, r²SCAN+rVV10 relaxation, 2 runs (11 atoms): 5 s (24 k-points, 6 steps) and 15 s (96 k-points, 2 steps) on 16 vCPUs.", "Our DFT code, r²SCAN+rVV10 single point with band energies (11 atoms, 3×3×3 k-mesh, bands at 64 k-points): 21 s on 16 vCPUs (Intel Xeon).", "Our DFT code, r²SCAN+rVV10 single point with band energies (11 atoms, 3×3×3 k-mesh, bands at 10 k-points): 21 s on 4 vCPUs (Intel Xeon).", "Our DFT code, r²SCAN+rVV10+SOC single point with band energies (11 atoms, 16 k-points, bands at 9 k-points): 36 s on 16 vCPUs (Intel Xeon).", "Together these used 26 vCPU-minutes."]}}